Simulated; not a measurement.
{"title": "The resistivity that dilute Ag adds to MoSi2", "method": "Plane-wave PAW DFT in our DFT code, at 570 eV with a Fermi–Dirac smearing of 0.1 eV. In a small cell of 81 sites, r²SCAN relaxed each defect from one or more shaken starts with no symmetry, and the lowest end was searched for lower electronic and magnetic states in each functional but LAK, which is run without spin, and only where r²SCAN finds no moment. A moment that gains under 0.01 eV is dropped. That form, and up to two within 0.2 eV of it, were then relaxed with their symmetry held in a large cell of 225 sites at the crystal's own lattice, which chose between them. The resistivity is that of a lone defect in the infinite metal, to all orders in the large cell's self-consistent potential (on 4×4×4 k-points), and is averaged over its equivalent sites and orientations. One at.% is one defect for each 100 of the crystal's atoms. PBEsol, RPBE and LAK take the same structure, scaled to their own volume of the crystal. It's the cold, dilute limit, with no phonons, clusters or Kondo effect, and with no spin–orbit coupling unless that is named.", "our tests": "In our r²SCAN tests on about ten symmetric defects in six good metals, a denser mesh or a smearing of 0.04 eV changed the resistivity by at most 2%, and a cell of half the size by at most 4% (or 5% for one very weak scatterer). On 28 impurities' places, about twice as many fresh starts of the same kinds found nothing lower by more than about 0.01 eV, but other kinds of start often did. The functionals' spread is no bound on the error. Where H, B, C, N, O, F, P, S, Cl or Ar stands for a host atom, it was also searched from farther off that site. That found a lower form or pair at about one site in five, as their records say. Other guests had that search only in a few roomy hosts. About 600 of the searched sites also had a wider search in VASP, which led to a still lower form or pair at about 4% of them, so some of the rest probably have one too.", "lab check": "This method passed its lab check on elemental metals. The main method differed from the measured residual resistivities of 67 solutes and vacancies, in 12 elemental metals, by 30% on average, where our limit for passing is 35%. The 6 vacancies were off by a factor of 1.6 on average (5 too high), and the 12 solutes in cobalt by a factor of 1.6 on average (11 too low). The worst was a magnetic solute, too low by a factor of 4.9 in r²SCAN, but within a quarter in three other functionals. The main method differed from 6 less certain values, among them Ru's only two, by a factor of 2.3 on average. We found no measurement for Rh, Ir or a compound.", "host": {"formula": "MoSi2", "structure": "C11b", "space group": "I4/mmm (139)", "a, b and c in r²SCAN, Å": [3.202, 3.202, 7.819]}, "defects": [{"defect": "Ag on the Mo site", "the added resistivity in the dilute limit, in µΩ·cm per at.%, as a mean over directions": {"r²SCAN": 141.0, "PBEsol": 128.0, "RPBE": 130.0, "LAK": 154.0}, "the methods' range, as % of their mean": 19, "that resistivity along each axis, in r²SCAN": {"a": 195.0, "c": 33.1}, "that resistivity from the small cell, in r²SCAN": {"relaxed": 137.0, "with the host's atoms left on their sites": 124.0}, "the relaxed defect, in r²SCAN": {"nearest atoms' distances from it, Å (and those of their sites in the perfect crystal)": ["8 Si at 2.68 (2.60)", "2 Si at 2.70 (2.62)", "4 Mo at 3.22 (3.20)"], "largest move of a host atom, Å": 0.08, "swelling of the crystal at a fixed number of sites, Å³, from the stress": 6.0, "Bader charge, e": -0.27, "host atoms' median Bader charges, e": {"Mo": 0.15, "Si": -0.08}}, "search": {"starts": 1}, "doubts": ["Some of these results are doubtful; see the notes after them."], "notes_on_the_results": {"doubts": ["Defects add very much in this crystal, as they do in semimetals. The value is only the slope at vanishing concentration, with the pure, cold crystal's Fermi level. A whole at.% would shift and blur the bands, and may add far less, as it may at room temperature."]}}, {"defect": "Ag on the Si site", "the added resistivity in the dilute limit, in µΩ·cm per at.%, as a mean over directions": {"r²SCAN": 117.0, "PBEsol": 87.7, "RPBE": 97.7, "LAK": 163.0}, "the methods' range, as % of their mean": 65, "that resistivity along each axis, in r²SCAN": {"a": 127.0, "c": 97.3}, "that resistivity from the small cell, in r²SCAN": {"relaxed": 202.0, "with the host's atoms left on their sites": 269.0}, "the relaxed defect, in r²SCAN": {"nearest atoms' distances from it, Å (and those of their sites in the perfect crystal)": ["4 Si at 2.58 (2.60)", "1 Si at 2.58 (2.63)", "1 Mo at 2.70 (2.57)", "4 Mo at 2.75 (2.63)", "4 Si at 3.17 (3.20)"], "largest move of a host atom, Å": 0.13, "swelling of the crystal at a fixed number of sites, Å³, from the stress": 7.3, "Bader charge, e": -0.4, "host atoms' median Bader charges, e": {"Mo": 0.15, "Si": -0.08}}, "search": {"starts": 1}, "doubts": ["Some of these results are doubtful; see the notes after them."], "notes_on_the_results": {"doubts": ["Defects add very much in this crystal, as they do in semimetals. The value is only the slope at vanishing concentration, with the pure, cold crystal's Fermi level. A whole at.% would shift and blur the bands, and may add far less, as it may at room temperature.", "The small cell's value is 73% higher, so the large one's may not have converged.", "Its r²SCAN energy of formation is about 0.3 eV lower than in the small cell, and so may not have converged.", "In r²SCAN, PBEsol, RPBE and LAK the program warns that the defect's disturbance fills the supercell."]}}], "where it sits": {"about": "Each place's energy over the lowest one's, in eV, with any host atom that it replaces returned to the crystal. Vibrations are left out, and this doesn't say how much dissolves. The energies depend on the host's chemical potentials, and are given at the two outer bounds, where one of its own point defects costs nothing. A compound that forms a second phase first can stop an eV or more short of either. A functional is left out if those defects lack it, or if in it they would form by themselves. A place that is lowest at both bounds is lowest at any composition, and otherwise these don't settle it.", "at the bound that is rich in Mo": {"on the Mo site": {"r²SCAN": 5.08, "PBEsol": 4.93, "RPBE": 4.64}, "on the Si site": {"r²SCAN": 0.0, "PBEsol": 0.0, "RPBE": 0.0}}, "at the bound that is rich in Si": {"on the Mo site": {"r²SCAN": 0.0, "PBEsol": 0.0, "RPBE": 0.0}, "on the Si site": {"r²SCAN": 3.78, "PBEsol": 3.7, "RPBE": 3.39}}, "halfway between those": {"on the Mo site": {"r²SCAN": 0.65, "PBEsol": 0.61, "RPBE": 0.62}, "on the Si site": {"r²SCAN": 0.0, "PBEsol": 0.0, "RPBE": 0.0}}}, "series": ["The resistivity of Ag in place of an atom in conductors for wiring (those whose own defects typically add over 60 µΩ·cm per at.%)", "The resistivity of foreign atoms on the Mo site of MoSi2", "The resistivity of foreign atoms on the Si site of MoSi2"], "structures, in r²SCAN": {"crystal": {"primitive vectors, Å": [[0.0, -3.2017, 0.0], [-3.2017, 0.0, 0.0], [1.6009, -1.6009, -3.9094]], "atoms, Å": ["Mo 0 0 0", "Si -1.6009 -1.6009 -1.288", "Si 0 -3.2017 -2.6215"], "supercell, in primitive vectors": [[0, 5, 0], [-5, 0, 0], [-4, 4, 3]]}, "Ag on the Mo site": {"place in the crystal, Å": [0.0, 0.0, 0.0], "nearest atoms, from there": ["Ag 0 0 0", "Si 1.655 1.655 1.3", "Si -1.655 1.655 1.3", "Si 1.655 -1.655 1.3", "Si -1.655 -1.655 1.3", "Si -1.655 1.655 -1.3", "Si 1.655 1.655 -1.3", "Si -1.655 -1.655 -1.3", "Si 1.655 -1.655 -1.3", "Si 0 0 2.704", "Si 0 0 -2.704", "Mo 0 -3.223 0", "Mo 0 3.223 0", "Mo -3.223 0 0", "Mo 3.223 0 0", "Si 0 3.204 2.611", "Si -3.204 0 2.611", "Si 3.204 0 2.611", "Si 0 -3.204 2.611", "Si 0 3.204 -2.611", "Si -3.204 0 -2.611", "Si 3.204 0 -2.611", "Si 0 -3.204 -2.611"]}, "Ag on the Si site": {"place in the crystal, Å": [-1.601, -1.601, -1.288], "nearest atoms, from there": ["Ag 0 0 -0.054", "Si 0 0 2.529", "Si 1.583 1.583 -1.335", "Si -1.583 1.583 -1.335", "Si 1.583 -1.583 -1.335", "Si -1.583 -1.583 -1.335", "Mo 1.671 -1.671 1.343", "Mo -1.671 -1.671 1.343", "Mo 1.671 1.671 1.343", "Mo -1.671 1.671 1.343", "Mo 0 0 -2.752", "Si 0 -3.166 0.011", "Si 0 3.166 0.011", "Si -3.166 0 0.011", "Si 3.166 0 0.011", "Si 0 3.2 2.584", "Si 3.2 0 2.584", "Si -3.2 0 2.584", "Si 0 -3.2 2.584", "Mo 0 3.215 -2.63", "Mo -3.215 0 -2.63", "Mo 3.215 0 -2.63", "Mo 0 -3.215 -2.63", "Si 1.601 1.601 3.907", "Si -1.601 1.601 3.907", "Si 1.601 -1.601 3.907", "Si -1.601 -1.601 3.907"]}}, "run_times": ["r²SCAN relaxation of the perfect crystal in our DFT code (3 atoms): 12 s on 8 vCPUs (AMD EPYC).", "r²SCAN relaxations from several starts, without symmetry, in our DFT code, 2 runs (81 atoms): 358 to 798 s each on 16 vCPUs (AMD EPYC, Intel Xeon).", "r²SCAN search for lower electronic states in our DFT code, 2 runs (81 atoms): 268 to 1,529 s each on 16 vCPUs (AMD EPYC, Intel Xeon).", "PBEsol stresses of the perfect crystal, for its volume, in our DFT code (3 atoms): 15 s on 8 vCPUs (AMD EPYC).", "PBEsol search for lower electronic states in our DFT code, 2 runs (81 atoms): 127 to 138 s each on 16 vCPUs (AMD EPYC).", "RPBE stresses of the perfect crystal, for its volume, in our DFT code (3 atoms): 17 s on 8 vCPUs (AMD EPYC).", "RPBE search for lower electronic states in our DFT code, 2 runs (81 atoms): 235 to 313 s each on 16 vCPUs (Intel Xeon 6975P-C).", "r²SCAN relaxation in our DFT code, 2 runs (225 atoms): 117 to 336 s each on 16 vCPUs (AMD EPYC 9R45, Intel Xeon).", "r²SCAN residual resistivity in our DFT code, 6 runs (81 to 225 atoms): 105 to 851 s each on 16 vCPUs (AMD EPYC, AMD EPYC 9755, Intel Xeon, Intel Xeon 6975P-C).", "PBEsol residual resistivity in our DFT code, 2 runs (225 atoms): 521 to 591 s each on 16 vCPUs (Intel Xeon, Intel Xeon 6975P-C).", "RPBE residual resistivity in our DFT code, 2 runs (225 atoms): 431 to 563 s each on 16 vCPUs (AMD EPYC, Intel Xeon 6975P-C).", "LAK stresses of the perfect crystal, for its volume, in our DFT code (3 atoms): 19 s on 8 vCPUs (AMD EPYC).", "LAK residual resistivity in our DFT code, 2 runs (225 atoms): 414 to 866 s each on 16 vCPUs (Intel Xeon, Intel Xeon 6975P-C).", "r²SCAN single point on the perfect supercell in our DFT code, 2 runs (81 to 225 atoms): 13 to 53 s each on 16 vCPUs (AMD EPYC).", "PBEsol single point on the perfect supercell in our DFT code (225 atoms): 41 s on 16 vCPUs (AMD EPYC).", "RPBE single point on the perfect supercell in our DFT code (225 atoms): 43 s on 16 vCPUs (AMD EPYC).", "r²SCAN stresses of the perfect crystal, for its volume, in our DFT code (3 atoms): 15 s on 8 vCPUs (AMD EPYC)."]}